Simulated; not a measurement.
{"material": "amorphous SiO₂/largely crystalline HfO₂ with an oxide layer of 50% C and 50% Ta", "family": "dipole layers between amorphous silica and largely crystalline hafnia", "design": {"dopant": "Ta", "codopant": "C", "share": 50}, "added_cations_1e14_per_cm2": {"C": 3.63, "Ta": 3.63}, "method": "Learned potentials made this structure. NEP89 quenched the two films, and PET-MAD relaxed them, and then, with every mass set to 25 u, melted the middle of the stack at 5000 K, held it at 3200 K for 4.5 ps, cooled it to 1400 K in 9 ps and then to 100 K, and relaxed it. r²SCAN at 500 eV (PAW, Γ point, dipole correction) then relaxed it for up to 12 steps, towards 0.12 eV/Å. Atoms tagged 0 stayed where the potentials put them, and those tagged 2 moved as one body. The undoped stacks' and crystalline oxides' values were calculated beforehand in the DFT code, with the same PAW files. A threshold shift is the vacuum step of a blank, which is the same stack with a layer of HfO₂, less this stack's. In trials with C alone, no chain of bonds joined the silica to the hafnia in 12 of 16 cells. The shift of such a cell is that of two separate faces with the oxide between them, and not of a bonded gate stack. About half of the carbon was free CO₂.", "check_against_measurements": "This method missed its check: for six elements, differences between mean shifts were 0.32 V off, where 0.25 was allowed and predicting no change gives 0.44. That supports a large change's direction, and not its size. The other quantities are unchecked.", "limits": "There is no silicon channel, gate metal or fixed charge, and the layer was put at the interface by hand. The potentials have no explicit long-range electrostatics. PET-MAD's energies favour large dipoles more than r²SCAN's do, so it probably exaggerates differences between layers. The slab's free faces can set its gap. The melt's height is fixed by an assumed volume for each oxide, which the added thickness mostly repeats.", "note": "This is one small glass. Its step scatters from glass to glass by 0.6 to 1.2 V, depending on the layer, so only the mean of many is a prediction. A state's shares are as the DFT code divides it among the atoms, and another division would give other shares.", "zero_of_the_shifts": "The blank only adds HfO₂ to HfO₂, which should shift nothing, yet its vacuum step lies 0.26 ± 0.05 V from that of the stack with no layer, for an unknown cause. So the zero of these shifts is unsure by about that much, and those from the blank were mostly more negative than the measured ones.", "threshold_shift_of_all_cells_V": {"mean": -0.28, "standard_error": 0.088, "cells": 122, "mean_from_the_stack_with_no_layer": -0.017}, "r2SCAN": {"vacuum_step_hafnia_less_silica_eV": -0.52, "slab_gap_eV": 3.842, "highest_filled_state_shares": {"Si": 0.0, "O": 0.95, "Hf": 0.05, "C": 0.0, "Ta": 0.0}, "lowest_empty_state_shares": {"Si": 0.01, "O": 0.35, "Hf": 0.08, "C": 0.01, "Ta": 0.55}, "threshold_shift_V": -1.455, "largest_force_left_eV_per_angstrom": 0.366, "dopants": {"C": {"effective_coordination_number": 2.43, "oxygen_bond_angstrom": 1.218, "share_of_its_oxygens_on_Si": 0.2, "share_of_its_oxygens_on_Hf": 0.3}, "Ta": {"effective_coordination_number": 4.65, "oxygen_bond_angstrom": 1.906, "share_of_its_oxygens_on_Si": 0.11, "share_of_its_oxygens_on_Hf": 0.78}}, "Si_O_Si_bridges": 46, "oxygens_on_one_Si": 4, "O_O_bonds": 0}, "structure_from_the_learned_potentials": {"cell_angstrom": [10.5, 10.5, 30.0], "elements": "Si Si O O O Si O Si Si O O Si O O Si O O O O O O Si O O Si Si Si Si O O O Si O O O O Si O Si O O O O O Si O O O Si O O Si O Si O O Si O O O Si O Si O O O O O Si O Si O O O O Hf O Hf O Hf O O Hf O Hf Hf O O Hf O O O Hf O Hf O Hf O O O Hf O Hf O Hf Hf O Hf O O O O O O O O O O O O Hf O O O O Hf Hf O O Hf O O O Hf Hf Hf O Hf O O Hf O O O O O C O C C Ta O O Ta O O O O O O O C O O O Ta O O Ta O", "tags": "01101100010001111011011010111101100111011111110010010011101000001100010021211111222212222112121221111122111221211121212122121212122221222111221111111111111111111111111111", "positions_angstrom": [[5.265, 9.789, 6.15], [7.622, 5.706, 9.177], [1.217, 6.251, 13.502], [4.364, 3.748, 6.555], [8.691, 5.223, 10.321], [1.404, 4.909, 12.614], [2.082, 4.79, 7.206], [4.171, 7.804, 8.164], [0.012, 1.104, 6.877], [3.912, 9.877, 11.831], [4.382, 6.175, 7.883], [0.307, 8.926, 5.886], [2.952, 1.602, 7.36], [10.32, 1.205, 13.233], [8.61, 8.821, 11.023], [8.278, 2.894, 12.946], [6.492, 5.592, 12.479], [5.263, 8.869, 7.528], [9.976, 2.945, 11.011], [5.624, 0.562, 10.359], [6.665, 4.502, 8.676], [3.936, 8.338, 11.335], [1.779, 2.926, 9.113], [0.81, 10.486, 5.989], [0.353, 10.258, 12.66], [8.231, 9.89, 6.123], [1.966, 7.724, 13.524], [6.592, 6.943, 11.576], [3.0, 4.424, 12.558], [1.454, 0.185, 11.595], [0.596, 0.721, 8.375], [6.952, 2.43, 12.112], [0.415, 3.766, 13.286], [3.448, 6.298, 5.515], [4.139, 8.991, 5.224], [7.96, 7.699, 11.992], [2.978, 0.543, 11.272], [7.033, 2.89, 10.571], [2.056, 1.378, 8.693], [2.651, 7.666, 12.028], [9.324, 8.217, 9.718], [0.938, 9.042, 13.577], [6.608, 6.691, 9.992], [4.994, 4.271, 14.83], [10.109, 4.421, 10.288], [3.295, 1.989, 11.865], [1.498, 8.148, 5.095], [10.365, 4.466, 8.682], [9.897, 2.665, 12.63], [6.758, 9.815, 5.464], [2.825, 8.132, 7.305], [5.873, 3.415, 9.566], [8.307, 6.558, 7.975], [2.994, 7.885, 5.698], [3.951, 8.081, 9.739], [2.982, 0.535, 9.666], [4.099, 3.378, 11.918], [8.932, 0.849, 6.514], [9.58, 9.699, 11.883], [9.318, 9.075, 5.197], [3.603, 5.219, 6.775], [0.397, 2.699, 6.767], [4.455, 2.186, 7.162], [5.073, 0.924, 6.325], [4.622, 3.953, 10.482], [0.804, 5.164, 11.112], [5.297, 2.321, 8.561], [10.45, 8.149, 7.304], [1.056, 3.74, 7.876], [5.302, 7.785, 11.978], [9.045, 8.014, 8.134], [8.076, 9.159, 7.556], [2.123, 5.761, 24.845], [4.106, 1.872, 16.14], [9.119, 5.76, 24.842], [0.315, 0.768, 20.727], [5.641, 10.34, 21.221], [2.094, 8.825, 19.398], [2.107, 4.604, 21.24], [7.594, 0.386, 20.825], [9.112, 2.951, 24.901], [2.118, 0.51, 24.851], [0.37, 1.802, 24.479], [0.374, 0.548, 22.896], [1.705, 5.731, 17.36], [9.125, 9.64, 23.382], [9.124, 0.512, 24.853], [0.369, 3.275, 23.093], [3.871, 7.05, 24.478], [3.805, 4.8, 19.167], [5.409, 7.092, 20.461], [5.62, 8.2, 24.905], [7.064, 7.034, 19.322], [5.616, 0.51, 24.838], [4.495, 0.514, 17.442], [7.378, 0.543, 22.895], [2.122, 4.388, 23.374], [8.988, 7.045, 20.155], [4.268, 2.089, 19.262], [5.763, 3.763, 17.581], [8.815, 3.329, 19.759], [5.186, 4.382, 21.245], [9.116, 4.386, 23.376], [7.357, 5.797, 22.896], [0.091, 6.148, 20.795], [3.817, 0.658, 20.791], [9.058, 1.795, 21.073], [5.614, 4.39, 23.378], [2.123, 2.952, 24.902], [0.208, 2.504, 19.402], [2.121, 8.202, 24.904], [9.418, 4.53, 21.183], [2.222, 9.854, 21.237], [7.178, 9.26, 19.174], [7.375, 8.521, 23.093], [9.192, 9.823, 21.292], [5.616, 5.758, 24.856], [9.077, 2.202, 15.692], [3.859, 0.541, 22.89], [8.951, 3.942, 17.79], [5.622, 9.632, 23.375], [5.613, 2.95, 24.902], [5.435, 7.302, 17.742], [3.872, 8.517, 23.085], [2.2, 3.729, 17.455], [3.866, 1.801, 24.472], [3.827, 6.002, 20.834], [3.868, 3.265, 23.077], [8.081, 6.752, 17.497], [7.37, 7.05, 24.48], [0.374, 8.521, 23.083], [0.375, 5.798, 22.891], [7.363, 3.27, 23.083], [2.019, 3.444, 19.569], [0.374, 7.054, 24.474], [2.122, 9.638, 23.376], [3.875, 5.794, 22.894], [4.103, 3.765, 16.588], [3.701, 10.005, 19.095], [6.954, 1.505, 15.086], [7.366, 1.804, 24.474], [9.126, 8.2, 24.905], [5.625, 7.048, 15.044], [7.135, 4.954, 19.498], [0.769, 5.242, 19.091], [0.107, 5.905, 16.24], [8.018, 1.846, 15.392], [6.481, 0.025, 17.446], [1.093, 0.401, 16.71], [7.332, 10.276, 18.366], [4.195, 7.584, 16.401], [7.103, 0.766, 12.039], [0.544, 9.944, 19.219], [6.22, 5.485, 14.34], [4.112, 9.465, 16.382], [8.252, 0.59, 18.662], [3.425, 5.715, 16.317], [2.004, 0.809, 17.311], [2.462, 7.616, 17.739], [7.352, 9.71, 10.44], [7.874, 5.018, 15.092], [6.618, 0.198, 10.917], [2.026, 7.176, 20.562], [2.965, 7.788, 14.751], [2.144, 1.855, 20.843], [5.634, 3.717, 19.504], [5.526, 2.976, 12.686], [6.89, 2.363, 19.995], [8.879, 5.363, 16.669], [0.208, 10.488, 16.109]]}, "structure_after_r2SCAN": {"cell_angstrom": [10.5, 10.5, 30.0], "elements": "Si Si O O O Si O Si Si O O Si O O Si O O O O O O Si O O Si Si Si Si O O O Si O O O O Si O Si O O O O O Si O O O Si O O Si O Si O O Si O O O Si O Si O O O O O Si O Si O O O O Hf O Hf O Hf O O Hf O Hf Hf O O Hf O O O Hf O Hf O Hf O O O Hf O Hf O Hf Hf O Hf O O O O O O O O O O O O Hf O O O O Hf Hf O O Hf O O O Hf Hf Hf O Hf O O Hf O O O O O C O C C Ta O O Ta O O O O O O O C O O O Ta O O Ta O", "tags": "01101100010001111011011010111101100111011111110010010011101000001100010021211111222212222112121221111122111221211121212122121212122221222111221111111111111111111111111111", "positions_angstrom": [[5.265, 9.789, 6.15], [7.616, 5.711, 9.203], [1.164, 6.273, 13.479], [4.364, 3.748, 6.555], [8.694, 5.21, 10.326], [1.39, 4.934, 12.605], [2.082, 4.79, 7.206], [4.171, 7.804, 8.164], [0.012, 1.104, 6.877], [3.869, 9.887, 11.838], [4.382, 6.175, 7.883], [0.307, 8.926, 5.886], [2.952, 1.602, 7.36], [10.262, 1.212, 13.261], [8.587, 8.811, 11.058], [8.288, 2.957, 12.989], [6.364, 5.665, 12.704], [5.263, 8.869, 7.528], [9.966, 2.942, 11.024], [5.61, 0.606, 10.449], [6.665, 4.502, 8.676], [3.945, 8.351, 11.348], [1.782, 2.927, 9.108], [0.81, 10.486, 5.989], [0.335, 10.291, 12.662], [8.231, 9.89, 6.123], [1.931, 7.735, 13.545], [6.585, 6.918, 11.7], [2.991, 4.48, 12.517], [1.439, 0.293, 11.63], [0.596, 0.721, 8.375], [6.957, 2.505, 12.17], [0.449, 3.758, 13.28], [3.448, 6.298, 5.515], [4.139, 8.991, 5.224], [7.988, 7.667, 12.03], [2.974, 0.582, 11.297], [7.013, 2.912, 10.614], [2.056, 1.378, 8.693], [2.697, 7.651, 12.086], [9.274, 8.234, 9.722], [0.93, 9.072, 13.559], [6.602, 6.618, 10.104], [4.485, 4.118, 14.974], [10.105, 4.412, 10.288], [3.367, 2.003, 11.913], [1.498, 8.148, 5.095], [10.365, 4.466, 8.682], [9.895, 2.683, 12.651], [6.758, 9.815, 5.464], [2.825, 8.132, 7.305], [5.874, 3.416, 9.572], [8.307, 6.558, 7.975], [2.994, 7.885, 5.698], [3.94, 8.078, 9.744], [2.977, 0.566, 9.69], [4.102, 3.425, 11.939], [8.932, 0.849, 6.514], [9.594, 9.711, 11.852], [9.318, 9.075, 5.197], [3.603, 5.219, 6.775], [0.397, 2.699, 6.767], [4.455, 2.186, 7.162], [5.073, 0.924, 6.325], [4.626, 3.953, 10.49], [0.794, 5.164, 11.101], [5.297, 2.321, 8.561], [10.45, 8.149, 7.304], [1.056, 3.74, 7.876], [5.339, 7.876, 11.979], [9.045, 8.014, 8.134], [8.076, 9.159, 7.556], [1.618, 5.925, 25.182], [3.517, 1.751, 16.593], [8.613, 5.925, 25.178], [-0.215, 0.895, 21.043], [5.119, 10.457, 21.537], [1.61, 8.951, 19.652], [1.592, 4.754, 21.586], [7.072, 0.534, 21.167], [8.606, 3.115, 25.238], [1.612, 0.674, 25.188], [-0.136, 1.966, 24.816], [-0.132, 0.713, 23.232], [1.265, 5.772, 17.716], [8.62, 9.804, 23.718], [8.618, 0.676, 25.19], [-0.136, 3.439, 23.43], [3.365, 7.214, 24.814], [3.268, 4.99, 19.541], [4.926, 7.216, 20.661], [5.115, 8.364, 25.241], [6.631, 7.094, 19.576], [5.111, 0.674, 25.174], [4.181, 0.37, 17.712], [6.873, 0.707, 23.232], [1.616, 4.552, 23.711], [8.529, 7.148, 20.431], [3.699, 2.333, 19.79], [5.112, 3.852, 17.883], [8.314, 3.447, 20.089], [4.715, 4.564, 21.571], [8.611, 4.55, 23.712], [6.851, 5.961, 23.232], [-0.377, 6.25, 21.114], [3.292, 0.79, 21.138], [8.53, 1.939, 21.412], [5.108, 4.554, 23.715], [1.618, 3.116, 25.239], [-0.274, 2.63, 19.774], [1.615, 8.367, 25.24], [8.915, 4.666, 21.506], [1.761, 9.936, 21.525], [6.694, 9.391, 19.445], [6.87, 8.685, 23.429], [8.677, 9.975, 21.62], [5.111, 5.922, 25.193], [9.116, 2.163, 15.838], [3.353, 0.705, 23.227], [8.442, 3.904, 18.059], [5.116, 9.796, 23.711], [5.108, 3.115, 25.239], [5.07, 7.248, 17.959], [3.366, 8.681, 23.421], [1.78, 3.772, 17.827], [3.36, 1.965, 24.808], [3.338, 6.179, 21.166], [3.362, 3.429, 23.413], [7.673, 6.713, 17.766], [6.865, 7.214, 24.816], [-0.132, 8.685, 23.419], [-0.13, 5.962, 23.227], [6.858, 3.435, 23.42], [1.567, 3.53, 19.956], [-0.132, 7.218, 24.81], [1.617, 9.802, 23.713], [3.37, 5.958, 23.23], [3.565, 3.7, 16.767], [3.174, 10.212, 19.325], [6.944, 1.589, 15.24], [6.861, 1.968, 24.81], [8.62, 8.364, 25.242], [5.252, 6.78, 15.287], [6.658, 5.043, 19.775], [0.273, 5.326, 19.407], [-0.304, 5.837, 16.53], [8.029, 1.872, 15.546], [6.212, 0.201, 17.678], [0.066, -0.376, 16.539], [6.982, 10.401, 18.666], [3.845, 7.472, 16.613], [7.09, 0.836, 12.117], [0.078, 10.071, 19.517], [5.828, 5.262, 14.5], [3.861, 9.372, 16.623], [7.896, 0.684, 19.041], [2.942, 5.7, 16.552], [1.07, 0.117, 16.845], [2.049, 7.669, 17.994], [7.311, 9.722, 10.555], [7.396, 4.794, 15.401], [6.603, 0.238, 11.009], [1.531, 7.316, 20.835], [2.826, 7.784, 14.843], [1.604, 1.954, 21.25], [5.086, 3.857, 19.83], [5.548, 3.128, 12.776], [6.367, 2.472, 20.26], [8.442, 5.315, 16.935], [-0.924, 9.615, 16.216]]}, "run_times": ["melt and quench of 2 cells with the learned potential PET-MAD, 64 runs (170 atoms): 2,721 to 7,234 s each on 4 vCPUs (AMD EPYC, Intel Xeon).", "r²SCAN relaxation, 125 runs (170 atoms): 143 to 1,451 s each on 16 vCPUs (AMD EPYC, Intel Xeon).", "HSE06 single point, 4 runs (170 atoms): 526 to 774 s each on 16 vCPUs (AMD EPYC, Intel Xeon)."]}